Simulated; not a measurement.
{"formula": "MnO", "space_group": "P6_3mc", "property": "lattice thermal conductivity", "of": {"temperature_K": 300}, "method": {"name": "the phonons' Boltzmann equation with three-phonon, four-phonon and isotope scattering but none by spins, and wave-like tunnelling between branches, on forces from r²SCAN+U", "program": "The DFT code, phono3py 4.13 and FourPhonon 1.3, with our own scripts for the force constants", "known_error": "In our test of r²SCAN near 300 K on 44 crystals that are bonded in three dimensions, it lay typically 13% above single crystals' measured values and 50% above polycrystals', and one in ten was off by a factor of 2. None of those was a metal or a magnet, or held hydrogen."}, "notes": ["The conductivity is a mean over directions, for the perfect lattice as it is at 0 K, whether or not that survives to this temperature.", "The force constants were fitted to the forces in 78 randomly displaced supercells, with Born charges found by perturbation theory with PBEsol+U, on the crystal as relaxed in that, with a U of 3.9 eV on Mn.", "The strongest bonds set the cubic forces' share, which says little of a loosely held atom.", "The carriers' medians are weighted by the heat that each mode carries, and that of the free path needn't be the product of the other two. These medians follow whichever modes still carry the heat, so more scattering can raise them.", "Branches are counted from the lowest at each wavevector.", "The phonons' mesh has 3,971 wavevectors, and a listed mode's share of the heat is that of all its equivalent wavevectors together. The modes nearest Γ also stand for the longer waves that the mesh misses, so their shares, and those of the lowest frequencies, depend on the mesh. The four-phonon rates are sampled at random, so the lifetime and share of a mode that is scattered mostly that way can be far off.", "The grains' walls are taken to scatter every phonon. The values by axis within one grain include tunnelling.", "The heat capacity and the diffusivity too are the vibrations' alone.", "Wavevectors q are in the reciprocal axes of the conventional cell.", "The remaining notes are on the crystal's structure and ground state.", "In our tests on oxides of divalent Mn or Ni, the gap in r²SCAN with a U was mostly too narrow, by up to 1.8 eV.", "r²SCAN+U can choose the wrong magnetic order, or give one to a crystal that really has none."], "caution": "The crystal's structure or ground state is in some doubt; see the notes after the results.", "structure": {"cell": {"a": 3.363, "c": 5.431}, "sites": [["Mn", "2b", "1/3", "2/3", 0], ["O", "2b", "1/3", "2/3", 0.3781]], "relaxed_in": "r²SCAN+U (U = 1.7 eV on Mn)", "starting_structure": "a measured one from the Crystallography Open Database"}, "values": {"conductivity_W_per_m_K": 19, "conductivity_by_axis_W_per_m_K": {"a": 17, "b": 17, "c": 23}, "isotopically_pure_conductivity_W_per_m_K": 19, "conductivity_in_100_nm_grains_W_per_m_K": 12, "conductivity_by_axis_within_one_100_nm_grain_W_per_m_K": {"a": 11, "b": 11, "c": 13}, "frequency_below_which_heat_is_carried_in_100_nm_grains_cm-1": {"50%": 95, "90%": 168}, "percent_of_heat_by_the_lowest_three_branches_in_100_nm_grains": 66, "lattice_thermal_diffusivity_mm2_per_s": 7.5, "isochoric_heat_capacity_MJ_per_m3_K": 2.56, "heat_carriers": {"median_free_path_nm": 40, "median_speed_km_per_s": 2.5, "median_lifetime_ps": 13, "percent_of_heat_capacity_that_carries_half_the_heat": 3.0}, "frequency_below_which_heat_is_carried_cm-1": {"50%": 75, "90%": 138}, "percent_of_heat_by_frequency_cm-1": {"0 to 20": 4, "20 to 40": 18, "40 to 60": 16, "60 to 80": 16, "80 to 100": 15, "100 to 120": 13, "120 to 140": 8, "140 to 160": 3, "160 to 180": 2, "180 to 200": 1, "over 200": 4}, "percent_of_heat_by_branch": {"1": 20, "2": 24, "3": 32, "4": 11, "5": 11, "6": 1, "7 to 12": 1}, "modes_that_carry_the_most_heat": [{"branch": 3, "at": "q = (1/19, 0, 1/11)", "equivalent_wavevectors": 12, "frequency_cm-1": 47, "speed_km_per_s": 5.7, "lifetime_ps": 85, "percent_of_heat": 5.5}, {"branch": 3, "at": "q = (0, 0, 1/11)", "equivalent_wavevectors": 2, "frequency_cm-1": 37, "speed_km_per_s": 6.5, "lifetime_ps": 330, "percent_of_heat": 5.3}, {"branch": 3, "at": "q = (1/19, 0, 0)", "equivalent_wavevectors": 6, "frequency_cm-1": 33, "speed_km_per_s": 5.6, "lifetime_ps": 140, "percent_of_heat": 5.0}, {"branch": 1, "at": "q = (1/19, 0, 1/11)", "equivalent_wavevectors": 12, "frequency_cm-1": 16, "speed_km_per_s": 4.5, "lifetime_ps": 44, "percent_of_heat": 1.8}, {"branch": 3, "at": "q = (1/19, 1/19, 1/11)", "equivalent_wavevectors": 12, "frequency_cm-1": 68, "speed_km_per_s": 5.6, "lifetime_ps": 31, "percent_of_heat": 1.6}, {"branch": 3, "at": "q = (1/19, 0, 2/11)", "equivalent_wavevectors": 12, "frequency_cm-1": 74, "speed_km_per_s": 5.7, "lifetime_ps": 30, "percent_of_heat": 1.6}, {"branch": 3, "at": "q = (1/19, 1/19, 0)", "equivalent_wavevectors": 6, "frequency_cm-1": 58, "speed_km_per_s": 5.5, "lifetime_ps": 46, "percent_of_heat": 1.2}, {"branch": 3, "at": "q = (2/19, 0, 1/11)", "equivalent_wavevectors": 12, "frequency_cm-1": 77, "speed_km_per_s": 5.7, "lifetime_ps": 24, "percent_of_heat": 1.2}], "heat_capacity_weighted_anharmonic_linewidth_percent_of_frequency": 1.2, "cubic_forces_at_classical_thermal_displacements_percent_of_harmonic": 24, "four_phonon_percent_of_heat_carrying_phonons_scattering": 23, "tunnelling_percent_of_conductivity": 0}, "measured": ["Measured on MnO (Fm-3m): thermal conductivity 11 W/(m K) (298 K).", "Measured on MnO (manganosite, Fm-3m): thermal conductivity 11.8 W/(m K) (298 K).", "Measured on MnO (Fm-3m): thermal conductivity 0.1 W/(cm K) (single crystal, 310 K, Verneuil-grown, unannealed).", "Measured on MnO (Fm-3m): thermal conductivity 0.1 W/(cm K), or 10 W/(m K) (single crystal, 310 K, Verneuil-grown, unannealed)."], "ground_state": {"method": "r²SCAN+U", "program": "dft", "energy_above_hull_meV_per_atom": 0, "magnetic_order": "antiferromagnetic"}, "notes_on_the_results": {"notes": ["The forces are those of the antiferromagnetic state that was calculated, at 0 K. Its spins then have less symmetry than the crystal, so the fit averages the force constants over their domains, and misses the harmonic forces by 5.5%. Heat that the spins carry is left out, and so is their scattering of phonons. That scattering would lower the lattice's part, above all where the spins are disordered. In our test at 300 K, MnF₂, MnO and MnTe, and NiO and Fe₂O₃ with a U, came out at 0.7 to 1.4 times their measured conductivities, but Cr₂O₃ at 3.4 times.", "The conductivity would be 36% higher without four-phonon scattering, and 6% lower in the relaxation-time approximation.", "Our own correction for the longest sound waves, which phono3py's mesh samples poorly, gives 8% of the conductivity.", "By the fitted force constants, the lowest optical mode at Γ is 82 cm⁻¹, moving the atoms mostly perpendicular to c, with 81% of its kinetic energy on Mn and 19% on O; and the lowest mode of the waves that double the cell, at A, is 58 cm⁻¹, moving the atoms mostly perpendicular to c, with 80% of its kinetic energy on Mn and 20% on O. A mode can be low because its atoms are heavy, so these shares needn't show which atom is held most loosely.", "A separate calculation of its harmonic spectrum, by frozen waves, found no imaginary mode at its own wavevectors.", "The remaining notes are on the crystal's structure and ground state.", "The lowest calculated mixture of competing phases rests on the fitted energy of Mn, with which that metal's compounds are usually off by 0.1 eV for each of its atoms, and seldom by over 0.3. Alloys and other metal-rich compounds of Mn are left out in r²SCAN+U, and one of them might lower the mixture.", "In its magnetic order, a distortion strains the crystal by up to 1.5% and shifts atoms by up to 0.06 Å, which is averaged out in the structure that is given."]}, "run_times": {"this_property": ["Drawing of randomly displaced supercells: 1 s on 4 vCPUs (AMD EPYC).", "r²SCAN+U single point, 64 runs (spin-polarised): from 10 s (40 atoms, 2×2×2 k-mesh) to 30 s (40 atoms, 3×3×3 k-mesh) on 16 vCPUs, summing to 16 min.", "r²SCAN+U single point, 18 runs (spin-polarised): from 22 s (24 atoms, 15 k-points) to 32 s (24 atoms, 18 k-points) on 4 vCPUs (AMD EPYC), summing to 7.9 min.", "PBEsol+U single point, 3 runs (8 atoms, spin-polarised): from 8 s (90 k-points) to 17 s (384 k-points) on 4 vCPUs (AMD EPYC), summing to 40 s.", "PBEsol+U relaxation (8 atoms, 168 k-points, spin-polarised, 5 steps): 16 s on 4 vCPUs (AMD EPYC).", "PBEsol+U single point with band energies (8 atoms, 350 k-points, bands at 219 k-points, spin-polarised): 15 s on 16 vCPUs (AMD EPYC).", "PBEsol+U single point with band energies (8 atoms, 350 k-points, bands at 21 k-points, spin-polarised): 18 s on 4 vCPUs (AMD EPYC).", "PBEsol+U DFPT permittivity and Born charges with their ground state (8 atoms, 224 k-points, further k-points of its own for the field's response, spin-polarised): 38 s on 16 vCPUs (AMD EPYC).", "phono3py and FourPhonon, phonon Boltzmann transport with three-phonon scattering and randomly sampled four-phonon processes, after a fit of force constants to given forces (4 atoms, 3,971 three-phonon q-points): 3.4 min on 16 vCPUs (AMD EPYC).", "Together these used 5.9 vCPU-hours."]}}